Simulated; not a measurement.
{"formula": "PdS2", "space_group": "Pbca", "property": "Seebeck coefficient against doping and temperature", "of": {"carriers": "holes"}, "method": {"name": "Boltzmann equation at a constant relaxation time, on HSE06's bands with spin–orbit coupling, as our own script fitted them to its levels and r²SCAN's", "program": "The DFT code and BoltzTraP2 26.3.1", "known_error": "In our tests on five undoped semimetals at 300 K, it had the wrong sign in two, and missed the measured coefficients by 8 to 79 μV/K, while it gave another, Fe₂VAl, a false gap of about 1 eV. In our tests on 16 doped crystals with gaps under 1 eV in r²SCAN, it missed 66 measured coefficients by 20 μV/K in the median, and nine in ten by under 70."}, "notes": ["BoltzTraP2 interpolated the bands from 408 k-points that symmetry leaves distinct, and misses further points near the edges by about 3 meV.", "Each mass is that of one parabolic band with as many holes and the same conductivity or Seebeck coefficient. Those are of the holes alone, and count the undoped crystal's own among them.", "The values without an axis are for grains of all orientations side by side.", "While one sign of carrier conducts, the coefficient depends on how the relaxation time changes with energy, and not on its length. The second set of values has scattering in proportion to the density of states, which in doped crystals missed measurements by more, nearly always falling short, and sometimes had the wrong sign.", "The highest power factor is sought among the dopings of 10¹⁷ to 10²¹ per cm³ that give the coefficient the carriers' own sign, and leave the Fermi level within 0.5 eV of the gap.", "Doping only moves the Fermi level in the static crystal's bands, which is crude at 10²¹ per cm³. Phonon drag and polarons are left out, and whether the crystal can be so doped or so heated isn't calculated."], "caution": "Some of these results are doubtful; see the notes after them.", "values": {"net_doping_per_cm3": [1e+18, 1e+19, 1e+20, 1e+21], "seebeck_coefficient_microvolt_per_K": {"300 K": [497, 301, 124, 28], "600 K": [581, 385, 194, 53], "900 K": [272, 423, 239, 76]}, "seebeck_coefficient_with_scattering_by_density_of_states_microvolt_per_K": {"300 K": [452, 258, 96, 19], "600 K": [542, 345, 160, 36], "900 K": [429, 391, 203, 51]}, "seebeck_coefficient_by_axis_microvolt_per_K": {"a": {"300 K": [507, 311, 136, 34], "600 K": [596, 403, 212, 63], "900 K": [-32, 427, 259, 85]}, "b": {"300 K": [503, 307, 131, 31], "600 K": [586, 395, 204, 60], "900 K": [-125, 411, 251, 84]}, "c": {"300 K": [495, 299, 122, 25], "600 K": [577, 380, 189, 49], "900 K": [551, 425, 233, 72]}}, "conductivity_over_relaxation_time_1e18_per_ohm_m_s": {"300 K": [0.041, 0.41, 4.0, 37], "600 K": [0.04, 0.4, 4.0, 37], "900 K": [0.078, 0.4, 3.9, 36]}, "conductivity_over_relaxation_time_by_axis_1e18_per_ohm_m_s": {"a": {"300 K": [0.012, 0.12, 1.3, 17], "600 K": [0.013, 0.13, 1.4, 17], "900 K": [0.04, 0.15, 1.5, 17]}, "b": {"300 K": [0.018, 0.18, 1.8, 21], "600 K": [0.019, 0.19, 1.9, 21], "900 K": [0.062, 0.2, 1.9, 21]}, "c": {"300 K": [0.093, 0.92, 9.0, 74], "600 K": [0.088, 0.88, 8.6, 73], "900 K": [0.13, 0.85, 8.3, 71]}}, "undoped_seebeck_coefficient_microvolt_per_K": {"600 K": -39, "900 K": -8}, "undoped_seebeck_coefficient_with_scattering_by_density_of_states_microvolt_per_K": {"600 K": 332, "900 K": 291}, "undoped_seebeck_coefficient_by_axis_microvolt_per_K": {"a": {"600 K": -490, "900 K": -341}, "b": {"600 K": -582, "900 K": -405}, "c": {"600 K": 693, "900 K": 531}}, "undoped_conductivity_over_relaxation_time_1e18_per_ohm_m_s": {"600 K": 0.0024, "900 K": 0.066}, "undoped_conductivity_over_relaxation_time_by_axis_1e18_per_ohm_m_s": {"a": {"600 K": 0.0015, "900 K": 0.044}, "b": {"600 K": 0.0026, "900 K": 0.073}, "c": {"600 K": 0.0029, "900 K": 0.081}}, "undoped_carriers_of_each_sign_per_cm3": {"600 K": 2.9e+16, "900 K": 8.9e+17}, "fermi_level_below_the_valence_band_top_eV": {"300 K": [-0.09, -0.02, 0.07, 0.36], "600 K": [-0.22, -0.1, 0.04, 0.35], "900 K": [-0.35, -0.2, 0.0, 0.35]}, "conductivity_mass_in_electron_masses": {"300 K": [0.69, 0.69, 0.7, 0.75], "600 K": [0.71, 0.71, 0.71, 0.76], "900 K": [0.72, 0.72, 0.73, 0.78]}, "seebeck_mass_in_electron_masses": {"300 K": [1.0, 1.0, 1.0, 0.93], "600 K": [1.0, 1.0, 0.98, 0.9], "900 K": [0.97, 0.97, 0.96, 0.88]}, "highest_power_factor_over_relaxation_time_1e10_W_per_m_K2_s": {"300 K": 6.3, "600 K": 16, "900 K": 27}, "doping_at_that_power_factor_per_cm3": {"300 K": 8e+19, "600 K": 2e+20, "900 K": 3e+20}, "seebeck_coefficient_at_that_power_factor_microvolt_per_K": {"300 K": 137, "600 K": 145, "900 K": 147}, "gap_of_these_bands_eV": 0.86}, "structure": {"cell": {"a": 5.479, "b": 5.562, "c": 7.512}, "sites": [["Pd", "4a", 0, 0, 0], ["S", "8c", 0.1049, 0.1104, 0.4175]], "relaxed_in": "r²SCAN+rVV10", "starting_structure": "a measured one from the Crystallography Open Database"}, "ground_state": {"method": "r²SCAN+rVV10", "program": "dft", "energy_above_hull_meV_per_atom": 0, "magnetic_order": "none"}, "notes_on_the_results": {"notes": ["The bands are r²SCAN's, corrected by a fit to HSE06's own levels at 38 k-points. Near the edges the fit misses a point that is left out of it by about 3 meV, on average.", "The bands have a gap of 0.86 eV, against a gap of 0.08 eV in r²SCAN with spin–orbit coupling. HSE06 was made self-consistent on a thin k-mesh, which can widen a narrow gap by about 0.05 eV.", "Within 0.3 eV of their top, the valence bands have maxima at Γ (one valley).", "The undoped crystal's own electrons and holes change the coefficient by 10 μV/K or more up to 10¹⁹ per cm³ at 900 K, and the second set's often at heavier doping and lower temperature too. Those values hang on the gap, and on giving electrons and holes the same relaxation time.", "The undoped values hang on the gap, and the coefficient above all on the assumption that electrons and holes have the same relaxation time. At 600 and 900 K the two sets disagree even in its sign, so the bands alone don't settle it. At 600 K they hold only for a perfect crystal, since a real one's defects can outnumber so few carriers. At 300 K the gap is too wide for the sums to give them.", "The remaining notes are on the crystal's structure and ground state.", "Learned potentials relaxed some other structures of this formula and put them higher, and DFT didn't calculate them, so one may still be lower.", "In r²SCAN+rVV10, a gap as narrow as this crystal's is often half the real one, or less."]}, "run_times": {"this_property": ["r²SCAN single point, 2 runs (12 atoms): 4 s (36 k-points) and 12 s (200 k-points) on 4 vCPUs (AMD EPYC).", "r²SCAN single point with band energies (12 atoms, 96 k-points, bands at 117 k-points): 8 s on 16 vCPUs (AMD EPYC).", "r²SCAN single point with band energies, 2 runs (12 atoms, 96 k-points, bands at 16 k-points): 8 to 14 s each on 4 vCPUs (AMD EPYC).", "r²SCAN+SOC single point with band energies, 9 runs (12 atoms, 90 k-points): from 22 s (bands at 8 k-points) to 83 s (bands at 39 k-points) on 16 vCPUs (AMD EPYC), summing to 7.6 min.", "Gaussian-process model of a hybrid's correction to the bands, 3 runs: 1 to 2 s each on 4 vCPUs (AMD EPYC), summing to 4 s.", "HSE06+SOC single point with band energies, 2 runs (12 atoms, 3×3×3 k-mesh, light settings): 5.6 min (bands at 12 k-points) and 7.5 min (bands at 18 k-points) on 16 vCPUs (AMD EPYC).", "BoltzTraP2, band interpolation and Boltzmann transport (12 atoms, 8 bands, 408 irreducible k-points): 17 s on 4 vCPUs (AMD EPYC).", "BoltzTraP2, band interpolation and search for valleys (12 atoms, 8 bands, 408 irreducible k-points): 14 s on 4 vCPUs (AMD EPYC).", "Together these used 5.6 vCPU-hours."]}}